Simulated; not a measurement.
{"formula": "InAlO3", "space_group": "P6_3/mmc", "property": "point defect", "of": {"defect": "Sn on In's site"}, "method": {"name": "r²SCAN supercell at one k-point, searched from several starting structures in PBEsol, corrected for its size, and set against HSE06's band edges", "program": "VASP 6.6.1, with our DFT code for the band edges and the permittivity, and pydefect 0.10.1 for the correction", "known_error": "Twenty donors' levels were 0.15 eV from measured ones on average, but the seven deeper than 0.1 eV were 0.4 off and the worst 1.4; formation energies were 0.5 eV off for Schottky and Frenkel pairs, nearly all in halides, and a like calculation of neutral oxygen vacancies was 0.8 eV off."}, "notes": ["Charges from +1 to −1 were calculated, in a supercell of 90 atoms whose images lie 9.8 Å apart. There, at one mean-value k-point, away from Γ, VASP relaxed ten defect structures with PBEsol, and then, with r²SCAN, the best at each charge that the defect held. A relaxation stops, often at its first step in the second functional, once it is predicted to gain under 4 meV more in the first or 8 meV in the second, and that gain is counted. One that runs out of steps may have up to 50 meV left. The size correction (after Kumagai and Oba) uses a static permittivity of 8.9 to 11.7 by axis.", "The remaining notes are on the crystal's structure and ground state.", "The gap in r²SCAN is typically 20 to 30% too narrow, by our tests."], "caution": "Some of these results are doubtful; see the notes after them.", "structure": {"cell": {"a": 3.251, "c": 11.871}, "sites": [["In", "2a", 0, 0, 0], ["Al", "2c", "1/3", "2/3", 0.25], ["O", "2b", 0, 0, 0.25], ["O", "4f", "1/3", "2/3", 0.0917]], "relaxed_in": "r²SCAN", "starting_structure": "a calculated one from the Materials Project"}, "values": {"host_band_gap_eV": 4.05, "stable_charges": [1, 0], "further_charges_may_be_stable": true, "transition_levels": [{"charges": "+1/0", "above_valence_band_eV": null, "below_conduction_band_eV": null}], "formation_energy_with_fermi_level_at_valence_band_top_eV": {"+1": -2.88, "0": null, "-1": 5.99}, "formation_energy_with_fermi_level_in_mid_gap_eV": -0.85, "growth_for_these_energies": {"favours_the_defect": "most", "chemical_potentials_from_elements_at_0_K_eV": {"Sn": 0.0, "In": -0.42}, "in_equilibrium_with": ["the phases into which the crystal would decompose, in its place", "elemental Sn", "solid In₂O₃ from the Materials Project", "solid SnO₂ from the Materials Project"]}, "unpaired_electrons": {"+1": 0, "0": 1}}, "ground_state": {"method": "r²SCAN", "program": "our DFT code", "energy_above_hull_meV_per_atom": 32, "magnetic_order": "none"}, "notes_on_the_results": {"notes": ["Aligned by the mean electrostatic potential, HSE06's valence-band top lies 0.84 eV below r²SCAN's, and its conduction-band bottom 0.17 eV above r²SCAN's, whose gap is 3.05 eV with the supercell's settings. Unless it is said below, a deep level stays put while those edges move, so its depth changes by that edge's shift.", "It isn't known whether the defect can turn negative.", "At a charge of +1, it has 6 O at 2.08 Å, where In had 6 O at 2.17 Å. At a charge of 0 the defect has the localised electron. 35% of its orbital is on one Sn, with 43% in all on six O nearby. The Sn's 6 bonds to O, of 2.08 Å, lengthen by 0.11 Å.", "These energies put the crystal 32 meV per atom above its competing phases of other formulas, so it is taken as level with them, which narrows the chemical potentials' range or fixes them.", "At a charge of −1 the extra electrons spread widely from each of the search's usual starting structures that settled in PBEsol, whose conduction band lies too low. So three distorted starting structures were relaxed again at a k-point where that band lies 1.21 eV higher. The lowest structure that kept those electrons localised was relaxed in r²SCAN at the usual k-point, and kept them there too.", "These further numbers aren't settled. The distortion that traps the electron costs 1.10 eV, so that its light would peak at 2.88 eV.", "At a charge of 0 the electron is loosely trapped. In our tests such ones came out up to 1.1 eV deeper than in HSE06, so that charge's energy and levels aren't settled.", "These numbers aren't settled, and are only for information. With the Fermi level at the valence-band top, the formation energy came out at 1.10 eV at a charge of 0. A localised carrier's energy is from an orbital of the distorted cell without it, and moves with its band edge from r²SCAN to HSE06. Counted from the valence-band top, the runs put the level (+1/0) at 3.98 eV.", "O₂ is taken as no richer than at 1000 K and 1 bar, and all else is at 0 K. With the Fermi level less than 2.88 eV above the valence-band top its energy is below zero, so it would form until it had pushed the Fermi level back.", "Only the nearest neighbours are listed, so longer bonds may be left out. HSE06 often makes so wide a gap too narrow, by a few tenths of an eV or, in the widest, by over 2 eV, so levels may lie further from one edge or both than is given, and one just inside the true gap may be missed. The edges' error also passes into the formation energies of charged states, and of those with a shallow or localised carrier.", "The remaining notes are on the crystal's structure and ground state.", "An estimate puts this formula's other structure higher. It rests on a stored DFT result in our DFT code's r²SCAN+rVV10, shifted by a fit to the scale of our DFT code's r²SCAN. Only the shift depends on a structure that a learned potential relaxed."]}, "run_times": {"this_property": ["Our DFT code, r²SCAN single point (10 atoms, 98 k-points): 3 s on 4 vCPUs (AMD EPYC 9R45).", "Our DFT code, HSE06 single point with band energies (10 atoms, 72 k-points, bands at 1 k-point): 7 s on 16 vCPUs (AMD EPYC).", "Our DFT code, r²SCAN single point with band energies (10 atoms, 243 k-points, bands at 4 k-points): 6 s on 4 vCPUs (AMD EPYC 7R13).", "Our DFT code, r²SCAN DFPT Γ-point phonons, permittivity and Born charges with their ground state (10 atoms, 98 k-points, further k-points of its own for the field's response): 20 s on 4 vCPUs (AMD EPYC 9R45).", "pydefect, finite-size charge corrections, 14 runs: 2 to 3 s each on 4 vCPUs (Intel Xeon), summing to 32 s.", "Its runs, timed or not, include those on the perfect crystal, and any on an element, but not those behind its hull of competing phases."]}}